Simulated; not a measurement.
{"formula": "Sr3Tc2O7", "space_group": "I4/mmm", "property": "band gap and magnetic moments under pressure", "method": {"name": "r²SCAN, from cells of slightly less and more volume with the shape and atoms relaxed, at 0 K", "program": "dft", "known_error": "In our tests of r²SCAN on nine mostly stiff crystals without moments, the gap's dE/d ln V was on average 1.0 eV from the measured one and its dE/dP 7 meV per GPa, though a soft crystal's error per GPa can be many times that, and those tests say nothing of a magnet's slopes."}, "notes": ["The remaining notes are on the crystal's structure and ground state.", "r²SCAN can choose the wrong magnetic order, or give one to a crystal that really has none."], "caution": "Some of these results are doubtful; see the notes after them.", "structure": {"cell": {"a": 3.945, "c": 20.561}, "sites": [["Sr", "2a", 0, 0, 0], ["Sr", "4e", 0, 0, 0.1852], ["Tc", "4e", 0, 0, 0.4018], ["O", "2b", 0, 0, 0.5], ["O", "4e", 0, 0, 0.3037], ["O", "8g", 0, 0.5, 0.0973]], "relaxed_in": "r²SCAN", "starting_structure": "a calculated one from the Alexandria database"}, "values": {"gap_slope_with_pressure_meV_per_GPa": -12.3, "gap_slope_with_log_volume_eV": 1.93, "least_direct_gap_slope_with_log_volume_eV": null, "log_moment_slope_with_log_volume": 0.53, "hydrostatic_bulk_modulus_GPa": 157}, "ground_state": {"method": "r²SCAN", "program": "dft", "energy_above_hull_meV_per_atom": 0, "band_gap_eV": 1.61, "magnetic_order": "antiferromagnetic"}, "notes_on_the_results": {"notes": ["With 2% less and more volume (steps of 0.02 in ln V), and the shape and atoms relaxed, in the same magnetic order, the pressure changes by +3.28 and −2.98 GPa, which is a bulk modulus of 157 GPa. Each 1% of volume changes a by 0.32% and c by 0.36%.", "The r²SCAN gap changes by −40 meV when squeezed and by +38 meV when stretched, so dE/d ln V is 1.93 eV and dE/dP is −12.3 meV per GPa.", "The least direct gap changes by +46 meV when squeezed and by −74 meV when stretched. Those make no single slope. The squeezed side alone gives a dE/d ln V of −2.28 eV and the stretched side −3.72, and neither counts as a result.", "The integral of the spin density's size, which is 0.41 μB per atom, changes by −1.08% when squeezed and by +1.05% when stretched, so d ln m/d ln V is 0.53.", "The remaining notes are on the crystal's structure and ground state.", "Without a U, the gap in r²SCAN of a compound with moments on an open d shell can be several times too narrow."]}, "run_times": {"this_property": ["r²SCAN relaxation in a fixed cell, 6 runs (24 atoms, 189 k-points, spin-polarised): from 27 s (1 step) to 1.9 min (5 steps) on 16 vCPUs (Intel Xeon), summing to 5.4 min.", "r²SCAN single point with band energies, 3 runs (24 atoms, 189 k-points, spin-polarised): from 23 s (bands at 54 k-points) to 41 s (bands at 35 k-points) on 16 vCPUs, summing to 94 s.", "Together these used 1.9 vCPU-hours."]}}